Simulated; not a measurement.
{"formula": "LaMg7Cu5", "space_group": "Imm2", "property": "Bader charges", "method": {"name": "r²SCAN, with Bader's analysis of the density", "program": "our DFT code", "known_error": "In our tests on over 100 crystals, our DFT code's and VASP's mean charges of an element differed by 0.01 e in the median, and by about 0.3 e at most, in perchlorates, where our DFT code's match a calculation with all the electrons."}, "notes": ["Sites are numbered by element in the order of the structure's list, and are given only where an element's atoms differ by 0.05 e or more.", "A Bader charge is not an oxidation state: in a salt it's usually smaller, and in an alloy it also counts how the atoms share the space.", "Our own script averages the atoms' charges, and gives any maximum of the density on a bond between two like atoms of a non-metal or metalloid to those atoms.", "Electrons between the atoms, as in an electride, count as an atom's unless the density has a maximum there."], "values": {"mean_charges_e": {"La": 1.04, "Mg": 1.24, "Cu": -1.94}, "charges_of_unlike_sites_e": {"Mg1": 1.35, "Mg2": 0.91, "Mg3": 1.19, "Mg4": 1.32, "Mg5": 1.29, "Cu1": -1.51, "Cu2": -2.05}, "mean_basin_volumes_Å3": {"La": 25.7, "Mg": 9.0, "Cu": 29.2}}, "structure": {"cell": {"a": 5.256, "b": 9.432, "c": 9.459}, "sites": [["La", "2a", 0, 0, 0], ["Mg", "2a", 0, 0, 0.3304], ["Mg", "2a", 0, 0, 0.6433], ["Mg", "2b", 0, 0.5, 0.259], ["Mg", "4d", 0, 0.2917, 0.4889], ["Mg", "4d", 0, 0.3472, 0.9682], ["Cu", "2b", 0, 0.5, 0.706], ["Cu", "8e", 0.2484, 0.2442, 0.2308]], "relaxed_in": "r²SCAN", "starting_structure": "a calculated one from the Alexandria database"}, "ground_state": {"method": "r²SCAN", "program": "our DFT code", "energy_above_hull_meV_per_atom": 49, "magnetic_order": "none"}, "run_times": {"this_property": ["Our DFT code, r²SCAN single point with Bader charges (13 atoms, 384 k-points): 23 s on 16 vCPUs (AMD EPYC)."]}}